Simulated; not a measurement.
{"material": "Fd-3m ScNi₂(111) on P4₂/mnm TaO₂(100)", "family": "joints between two conductors", "design": {"substrate": "TaO2", "film": "ScNi2", "fit": 1}, "method": "One abrupt interface between two stoichiometric slabs in vacuum, at 0 K, with the film strained to the substrate. Indices are on the axes of each space group's standard setting. Each crystal was relaxed beforehand in r²SCAN+rVV10 in VASP. The learned potential PET-MAD ranked its faces and endings, and with D3 chose the arrangement, and but for magnetic metals and some other magnets set the film's thinning and inner displacements and each slab's far face, which DFT holds as they are. r²SCAN+rVV10 in our DFT code (PAW, 480 eV, dipole correction) relaxed up to 6 Å on each side of the interface, and the same atoms of each slab alone, for up to three pairs of endings. The values are those of the pair with the highest work of separation less the cost of its two cuts, which is the potential's less what the bare slabs gain in DFT.", "check_against_measurements": {"summary": "The works were compared with published values for 30 pairs. The 6 pairs of solid elements, whose values rest on estimated surface energies, were 0.27 J/m² off (root mean square), but the 24 of a metal on a carbide, nitride or boride, mostly measured as liquid drops and then raised by 28% (the median by which the solid metals' calculated surface energies exceed their liquids' measured surface tensions), were 1.3 J/m² too high on average, and their differences hardly beat predicting none (1.15 against 1.26 J/m²). The work functions of 41 faces, nearly all of elements, were 0.31 eV off, and 0.11 eV too low on average. Works between other compounds, and the distance, are unchecked. About a fifth of the library was added after this comparison: most of its magnets, ordered alloys and semimetals, every crystal of over 24 atoms, and those with Pr, Nd or a noble gas.", "properties": {"work of separation": {"bar": "missed, with an error in a change of 1.18 J/m², against a bar of 0.45 and 1.44 for predicting no change", "least_change_taken_as_resolved": "1.45 J/m²"}, "contact potential": {"bar": "missed, with an error in a change of 0.41 eV, against a bar of 0.30 and 0.82 for predicting no change", "least_change_taken_as_resolved": "0.45 eV"}}}, "warnings": ["Nothing tests how far the two crystals would react in time, or whether this interface could be grown. Other faces, endings or oxygen contents can give very different values."], "substrate": {"formula": "TaO2", "space_group": "P4_2/mnm", "lattice_lengths_A": [4.948, 4.948, 2.853], "face": "(100)", "cells_in_the_ending": 1, "outer_planes_before_relaxing": "O, Ta at 1.1 Å, O at 2.1 Å, O at 2.5 Å", "on_the_relaxed_bare_face": "each element's outermost atom lies at a depth of 0.0 Å for O and 1.4 Å for Ta", "bare_work_function_eV": 4.56}, "film": {"formula": "ScNi2", "space_group": "Fd-3m", "lattice_lengths_A": [6.838, 6.838, 6.838], "face": "(111)", "cells_in_the_ending": 1, "outer_planes_before_relaxing": "Sc, Ni at 0.5 Å, Sc at 1.0 Å, Ni₃ at 2.5 Å", "on_the_relaxed_bare_face": "each element's outermost atom lies at a depth of 0.0 Å for Sc and 0.5 Å for Ni", "note": "The lattice lengths are the unstrained crystal's, and the bare levels the strained film's.", "bare_work_function_eV": 3.79}, "fit": "2 cells of ScNi₂(111) on 3 of TaO₂(100), with [10-1] along [010], in 42.4 Å² and 81 atoms; the film is strained by +2.3% and +2.2% in the plane and −1.5% along its normal", "values": {"work_of_separation_J_per_m2": 2.78, "shortest_distance_across_A": 2.02, "contact_potential_eV": -0.78}, "standard_errors": {}, "definitions": {"work_of_separation_J_per_m2": "The energy to part the interface into two relaxed slabs, with the film still strained.", "shortest_distance_across_A": "The shortest distance between an atom of the substrate and one of the film.", "contact_potential_eV": "The film's work function less the substrate's, on the bare faces that join."}, "search": ["the learned potential PET-MAD, with D3's dispersion, relaxed 30 placings of 3 pairs of endings, and has a work of separation of 2.66 J/m² for this one", "TaO₂ ends, before relaxing and in one cell of its face, in O, Ta at 1.1 Å, O at 2.1 Å, O at 2.5 Å", "ScNi₂ ends, before relaxing and in one cell of its face, in Sc, Ni at 0.5 Å, Sc at 1.0 Å, Ni₃ at 2.5 Å"], "other_endings": ["in the same DFT with ScNi₂ ending in Ni₃, Sc at 1.5 Å, Ni at 2.0 Å, Sc at 2.5 Å, which ranks 0.59 J/m² behind: contact potential +0.17 eV and work of separation 2.18 J/m², with a bare work function of 4.73 eV for ScNi₂ and Ni–O nearest across (its joined cell's furthest atom, of Sc, moved 1.27 Å; less sure, for a rearranged joined cell)", "in the same DFT with ScNi₂ ending in Sc, Ni₃ at 1.5 Å, Sc at 3.0 Å, which ranks 1.09 J/m² behind: contact potential −1.74 eV and work of separation 1.95 J/m², with a bare work function of 2.82 eV for ScNi₂ and Sc–O nearest across (its joined cell's furthest atom, of O, moved 0.90 Å)"], "bonding": "shortest distance across 2.02 Å (Sc–O, the film's atom first); contacts within 1.17 times their covalent radii and 0.7 Å of both atoms' shortest: Sc–O 14.2 per nm² at 2.02–2.59 Å, Ni–O 2.4 per nm² at 2.12 Å, Ni–Ta 7.1 per nm² at 2.55–2.84 Å", "structure": {"cell_A": [[0.0, 4.948, 0.0], [-8.56, 0.0, 0.0], [0.0, 0.0, 36.0]], "symbols": "O Ta O O Ta O O Ta O O Ta O O Ta O O Ta O O Ta O O Ta O O Ta O O Ta O O Ta O O Ta O O Ta O O Ta O O Ta O Ni Ni Ni Sc Ni Sc Ni Ni Ni Sc Ni Sc Ni Ni Ni Sc Ni Sc Ni Ni Ni Sc Ni Sc Ni Ni Ni Sc Ni Sc Ni Ni Ni Sc Ni Sc", "substrate_atoms": 45, "positions_from_the_learned_potential_A": [[-4.28, 0.39, 6.54], [-5.7, 4.9, 7.77], [-4.28, 3.62, 8.47], [-5.71, 1.28, 9.12], [-4.28, 2.45, 10.15], [-5.71, 3.62, 11.12], [-4.28, 1.1, 11.57], [-5.71, 0.0, 12.62], [-4.28, 3.83, 13.64], [-5.67, 1.37, 14.04], [-4.27, 2.47, 15.16], [-5.76, 3.57, 16.09], [-4.31, 1.1, 16.64], [-5.86, 0.01, 17.55], [-4.28, 4.01, 18.4], [-1.42, 0.39, 6.54], [-2.85, 4.9, 7.77], [-1.42, 3.62, 8.47], [-2.86, 1.28, 9.12], [-1.43, 2.45, 10.15], [-2.86, 3.62, 11.12], [-1.43, 1.1, 11.57], [-2.85, 0.0, 12.62], [-1.41, 3.84, 13.6], [-2.88, 1.37, 14.05], [-1.56, 2.5, 15.08], [-2.82, 3.62, 16.13], [-1.34, 1.12, 16.48], [-2.68, 0.16, 17.65], [-1.49, 3.73, 18.56], [-7.13, 0.39, 6.54], [-8.56, 4.9, 7.77], [-7.13, 3.62, 8.47], [-0.0, 1.28, 9.12], [-7.13, 2.45, 10.15], [-0.0, 3.62, 11.12], [-7.14, 1.1, 11.57], [0.0, 0.0, 12.62], [-7.14, 3.84, 13.6], [-0.01, 1.46, 14.05], [-7.03, 2.46, 15.04], [-8.56, 3.46, 15.98], [-7.17, 1.09, 16.46], [-8.52, 4.84, 17.5], [-7.11, 3.48, 18.46], [-2.13, 1.16, 29.46], [-2.13, 3.58, 29.46], [-4.23, 2.37, 29.46], [-4.26, 4.84, 28.37], [-1.4, 4.85, 27.63], [-2.83, 2.37, 27.22], [-0.68, 3.6, 25.73], [-0.69, 1.14, 25.73], [-2.84, 4.85, 25.73], [-2.84, 2.39, 24.33], [-4.27, 4.81, 23.83], [-1.38, 4.86, 23.39], [-3.51, 3.55, 21.92], [-3.43, 1.19, 22.1], [-1.4, 2.41, 21.81], [-1.38, 4.84, 20.45], [-2.86, 2.0, 19.81], [-4.3, 0.09, 20.14], [-6.41, 3.63, 29.46], [-6.41, 1.11, 29.46], [-8.51, 4.84, 29.46], [-8.54, 2.37, 28.37], [-5.68, 2.37, 27.63], [-7.11, 4.85, 27.22], [-4.96, 1.13, 25.73], [-4.97, 3.62, 25.73], [-7.12, 2.37, 25.73], [-7.1, 4.86, 24.28], [-8.52, 2.4, 23.75], [-5.69, 2.38, 23.21], [-7.83, 1.22, 21.77], [-7.87, 3.66, 21.74], [-5.81, 4.84, 21.99], [-5.85, 2.58, 19.98], [-7.14, 0.15, 19.76], [-0.15, 2.38, 19.33]], "relaxed_positions_A": [[-4.28, 0.39, 6.54], [-5.7, 4.9, 7.77], [-4.28, 3.62, 8.47], [-5.71, 1.28, 9.12], [-4.28, 2.45, 10.15], [-5.71, 3.62, 11.12], [-4.28, 1.1, 11.57], [-5.71, 0.0, 12.62], [-4.3, 3.88, 13.67], [-5.7, 1.42, 14.06], [-4.23, 2.47, 15.16], [-5.78, 3.49, 16.11], [-4.31, 1.07, 16.63], [-5.83, -0.03, 17.52], [-4.27, 3.99, 18.4], [-1.42, 0.39, 6.54], [-2.85, 4.9, 7.77], [-1.42, 3.62, 8.47], [-2.86, 1.28, 9.12], [-1.43, 2.45, 10.15], [-2.86, 3.62, 11.12], [-1.43, 1.1, 11.57], [-2.85, 0.0, 12.62], [-1.4, 3.89, 13.63], [-2.9, 1.39, 14.03], [-1.57, 2.5, 15.09], [-2.84, 3.61, 16.17], [-1.33, 1.11, 16.44], [-2.64, 0.18, 17.66], [-1.47, 3.76, 18.61], [-7.13, 0.39, 6.54], [-8.56, 4.9, 7.77], [-7.13, 3.62, 8.47], [-0.0, 1.28, 9.12], [-7.13, 2.45, 10.15], [-0.0, 3.62, 11.12], [-7.14, 1.1, 11.57], [0.0, 0.0, 12.62], [-7.14, 3.88, 13.63], [-0.0, 1.47, 14.04], [-7.1, 2.45, 15.04], [-8.56, 3.45, 16.04], [-7.14, 1.05, 16.43], [-8.53, 4.86, 17.52], [-7.08, 3.46, 18.47], [-2.1, 1.18, 29.47], [-2.1, 3.61, 29.47], [-4.2, 2.39, 29.47], [-4.23, 4.87, 28.38], [-1.37, 4.87, 27.64], [-2.8, 2.4, 27.24], [-0.66, 3.63, 25.74], [-0.66, 1.17, 25.74], [-2.81, 4.87, 25.74], [-2.83, 2.41, 24.34], [-4.25, 4.84, 23.85], [-1.35, 4.88, 23.41], [-3.46, 3.56, 21.95], [-3.41, 1.22, 22.09], [-1.36, 2.42, 21.83], [-1.32, 4.88, 20.48], [-2.85, 2.0, 19.81], [-4.26, 0.05, 20.16], [-6.38, 3.66, 29.47], [-6.38, 1.13, 29.47], [-8.48, 4.87, 29.47], [-8.51, 2.4, 28.38], [-5.65, 2.4, 27.64], [-7.08, 4.87, 27.24], [-4.94, 1.16, 25.74], [-4.94, 3.64, 25.74], [-7.09, 2.4, 25.74], [-7.06, 4.89, 24.29], [-8.49, 2.43, 23.78], [-5.67, 2.41, 23.19], [-7.79, 1.22, 21.8], [-7.82, 3.69, 21.78], [-5.78, 4.87, 21.99], [-5.8, 2.58, 19.94], [-7.07, 0.21, 19.73], [-0.12, 2.42, 19.39]], "largest_force_eV_per_A": 0.126}, "run_times": ["structure search with the learned potential PET-MAD and D3 (81 atoms): 212 s on 16 vCPUs (AMD EPYC).", "r²SCAN+rVV10 relaxation of a slab in our DFT code, 7 runs (36 to 81 atoms): 72 to 499 s each on 16 vCPUs (Intel Xeon).", "r²SCAN+rVV10 single point of a slab in our DFT code, 7 runs (36 to 81 atoms): 50 to 374 s each on 16 vCPUs (Intel Xeon)."]}